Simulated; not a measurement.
{"formula": "IrS2", "space_group": "Pnma", "property": "Seebeck coefficient against doping and temperature", "of": {"carriers": "electrons"}, "method": {"name": "Boltzmann equation at a constant relaxation time, on r²SCAN's bands with spin–orbit coupling", "program": "The DFT code and BoltzTraP2 26.3.1", "known_error": "In our tests on 18 doped crystals with gaps under 1 eV in r²SCAN, it missed 76 measured coefficients by 24 μV/K in the median, and nine in ten by under 100. Our checks add no k-points between the lines that a note describes, so a value can occasionally be off by several times what they show, above all where many bands cross near an edge, as in a supercell."}, "notes": ["Each mass is that of one parabolic band with as many electrons and the same conductivity or Seebeck coefficient. Those are of the electrons alone, and count the undoped crystal's own among them.", "The values without an axis are for grains of all orientations side by side.", "While one sign of carrier conducts, the coefficient depends on how the relaxation time changes with energy, and not on its length. The second set of values has scattering in proportion to the density of states, which in doped crystals missed measurements by more, nearly always falling short, and sometimes had the wrong sign.", "Doping only moves the Fermi level in the static crystal's bands, which is crude at 10²¹ per cm³. Phonon drag and polarons are left out, and whether the crystal can be so doped or so heated isn't calculated."], "caution": "Some of these results are doubtful; see the notes after them.", "structure": {"cell": {"a": 19.949, "b": 3.58, "c": 5.655}, "sites": [["Ir", "4c", 0.0773, 0.25, 0.0733], ["Ir", "4c", 0.3038, 0.25, 0.0588], ["S", "4c", 0.1237, 0.25, 0.4531], ["S", "4c", 0.2633, 0.25, 0.6792], ["S", "4c", 0.3591, 0.25, 0.4366], ["S", "4c", 0.4914, 0.25, 0.723]], "relaxed_in": "r²SCAN", "starting_structure": "a measured one from the Crystallography Open Database"}, "values": {"net_doping_per_cm3": [1e+18, 1e+19, 1e+20, 1e+21], "seebeck_coefficient_microvolt_per_K": {"300 K": [-578, -381, -198, -94], "600 K": [-204, -495, -318, -152], "900 K": [86, -56, -345, -188]}, "seebeck_coefficient_with_scattering_by_density_of_states_microvolt_per_K": {"300 K": [-514, -317, -125, -17], "600 K": [-276, -406, -221, -67], "900 K": [67, -56, -265, -117]}, "seebeck_coefficient_by_axis_microvolt_per_K": {"a": {"300 K": [-555, -357, -168, -66], "600 K": [-188, -454, -277, -118], "900 K": [null, null, -310, -159]}, "b": {"300 K": [-578, -381, -198, -93], "600 K": [-32, -488, -322, -160], "900 K": [225, 92, -332, -198]}, "c": {"300 K": [-609, -413, -235, -110], "600 K": [-486, -533, -345, -164], "900 K": [-217, -318, -377, -194]}}, "conductivity_over_relaxation_time_1e18_per_ohm_m_s": {"300 K": [0.017, 0.17, 1.6, 11], "600 K": [0.026, 0.12, 1.1, 9.2], "900 K": [0.31, 0.31, 0.92, 7.8]}, "conductivity_over_relaxation_time_by_axis_1e18_per_ohm_m_s": {"a": {"300 K": [0.019, 0.19, 1.7, 7.3], "600 K": [0.022, 0.1, 0.92, 6.1], "900 K": [null, null, 0.64, 4.8]}, "b": {"300 K": [0.018, 0.18, 1.7, 11], "600 K": [0.034, 0.13, 1.2, 10], "900 K": [0.48, 0.44, 1.0, 8.8]}, "c": {"300 K": [0.014, 0.14, 1.3, 13], "600 K": [0.022, 0.12, 1.2, 11], "900 K": [0.22, 0.26, 1.1, 9.8]}}, "undoped_seebeck_coefficient_microvolt_per_K": {"300 K": 147, "600 K": 123, "900 K": 101}, "undoped_seebeck_coefficient_with_scattering_by_density_of_states_microvolt_per_K": {"300 K": -304, "600 K": -15, "900 K": 81}, "undoped_seebeck_coefficient_by_axis_microvolt_per_K": {"a": {"300 K": null, "600 K": null, "900 K": null}, "b": {"300 K": 398, "600 K": 295, "900 K": 238}, "c": {"300 K": -293, "600 K": -257, "900 K": -203}}, "undoped_conductivity_over_relaxation_time_1e18_per_ohm_m_s": {"300 K": 2.3e-05, "600 K": 0.025, "900 K": 0.31}, "undoped_conductivity_over_relaxation_time_by_axis_1e18_per_ohm_m_s": {"a": {"300 K": 2.4e-05, "600 K": null, "900 K": null}, "b": {"300 K": 3.1e-05, "600 K": 0.037, "900 K": 0.49}, "c": {"300 K": 1.3e-05, "600 K": 0.017, "900 K": 0.22}}, "undoped_carriers_of_each_sign_per_cm3": {"300 K": 610000000000000.0, "600 K": 8.9e+17, "900 K": 1.4e+19}, "fermi_level_above_the_conduction_band_bottom_eV": {"300 K": [-0.11, -0.05, 0.02, 0.12], "600 K": [-0.27, -0.18, -0.05, 0.09], "900 K": [-0.3, -0.28, -0.15, 0.05]}, "conductivity_mass_in_electron_masses": {"300 K": [1.7, 1.7, 1.8, 2.7], "600 K": [2.4, 2.4, 2.5, 3.1], "900 K": [3.2, 3.2, 3.2, 3.6]}, "seebeck_mass_in_electron_masses": {"300 K": [1.9, 1.9, 2.0, 3.3], "600 K": [2.6, 2.7, 2.7, 3.1], "900 K": [2.8, 2.8, 2.9, 2.9]}, "highest_power_factor_over_relaxation_time_1e10_W_per_m_K2_s": {"300 K": 9.3, "600 K": 21, "900 K": 28}, "doping_at_that_power_factor_per_cm3": {"300 K": 1e+21, "600 K": 1e+21, "900 K": 1e+21}, "seebeck_coefficient_at_that_power_factor_microvolt_per_K": {"300 K": -94, "600 K": -152, "900 K": -188}, "with_a_coefficient_of_at_least_100_microvolt_per_K": {"highest_power_factor_over_relaxation_time_1e10_W_per_m_K2_s": {"300 K": 9.2}, "doping_at_that_power_factor_per_cm3": {"300 K": 8e+20}, "seebeck_coefficient_at_that_power_factor_microvolt_per_K": {"300 K": -101}}, "gap_of_these_bands_eV": 0.62}, "ground_state": {"method": "r²SCAN", "program": "dft", "energy_above_hull_meV_per_atom": 0, "magnetic_order": "none"}, "notes_on_the_results": {"notes": ["The undoped crystal's own electrons and holes change the coefficient by 10 μV/K or more up to 10¹⁹ per cm³ at 600 K and up to 10²⁰ at 900 K, and the second set's often at heavier doping and lower temperature too. Those values, of which some even have their sign reversed, hang on the gap, and on giving electrons and holes the same relaxation time. r²SCAN usually makes a gap too narrow. HSE06 gives these bands a gap of 1.11 eV.", "The bands have a gap of 0.62 eV, against a gap of 0.63 eV without spin–orbit coupling.", "The sums count the calculated bands' states within 1.2 eV of the band edges, with BoltzTraP2's limit on the Fermi function's argument (fd._FD_XMAX) set to 60. For the second set, our script finds the mean squared velocity at each energy in bins of 0.005 meV, on up to eight randomly shifted k-meshes.", "BoltzTraP2 interpolated the bands from 1,152 k-points that symmetry leaves distinct, and misses further points near the edges by about 1 meV. The crystal's lattice planes lie up to 19.9 Å apart, so each k-point near a band edge was put on a line of 16 across the zone, at right angles to those planes. As a check, the sums were repeated with lines of half as many, and with a Fourier series that is smoother from one line to the next, each time with other random shifts. That changes the given tables of Seebeck coefficients and conductivities by 5% or less, with a coefficient's size taken as at least 86 μV/K and at most 500. Any that it changes by over 5%, or doesn't give, is null, as is an axis's coefficient wherever its conductivity is. So is any mass or power factor that rests on one, or itself changes by over 10%, or whose best doping isn't settled.", "The undoped values hang on the gap, and the coefficient above all on the assumption that electrons and holes have the same relaxation time. At 300 and 600 K the two sets disagree even in its sign, so the bands alone don't settle it. At 300 K they hold only for a perfect crystal, since a real one's defects can outnumber so few carriers.", "The highest power factor is sought among the dopings of 10¹⁷ to 10²¹ per cm³ that give the coefficient the carriers' own sign, and leave the Fermi level within 0.5 eV of the gap. At 300, 600 and 900 K it is still rising at one of those limits. At 300 K its coefficient is under 100 μV/K in size, so the carriers' own conduction of heat would leave a poor thermoelectric.", "The remaining notes are on the crystal's structure and ground state.", "Only estimates put some other structures of this formula higher, so one may still be lower. They rest partly on stored DFT results in the DFT code's r²SCAN, and partly on a structure that a learned potential relaxed, and DFT didn't.", "At its size, the gap in r²SCAN is typically 20 to 40% too narrow, by our tests, and can be under half the real one."]}, "run_times": {"this_property": ["r²SCAN+SOC single point with band energies, 3 runs (24 atoms, 48 k-points): from 35 s (bands at 35 k-points) to 1.8 min (bands at 136 k-points) on 16 vCPUs (AMD EPYC), summing to 3.0 min.", "r²SCAN+SOC single point with band energies, 6 runs (24 atoms, 48 k-points): from 1.7 min to 9.4 min (both of those: bands at 164 k-points) on 16 vCPUs (Intel Xeon), summing to 26 min.", "BoltzTraP2, band interpolation and Boltzmann transport, 3 runs (24 atoms, 17 bands): from 14 s (640 irreducible k-points) to 46 s (1,152 irreducible k-points) on 4 vCPUs (AMD EPYC), summing to 99 s.", "Together these used 7.8 vCPU-hours."]}}